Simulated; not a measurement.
{"formula": "Sc4V2O9", "space_group": "P-3c1", "property": "electronic permittivity and Born charges", "method": {"name": "HSE06 perturbation theory, with the ions held, on the structure from r²SCAN+U (U = 1 eV on V), in its magnetic order and averaged over that order's domains", "program": "dft", "known_error": "In our tests of HSE06 on 15 magnetic insulators, beside four in which it gave no value or didn't finish, the electronic permittivity was typically 6% from the measured one, and no crystal's mean error was much over 10%, except in two compounds of Eu, whose values were 20 and 51% too high."}, "notes": ["The indices and the reflectance, at normal incidence, hold well below the gap and above the vibrations, and the polarisability is by Clausius and Mossotti's relation. A single permittivity is a mean over directions, and the single index and the reflectance follow from the mean electronic permittivity. The principal indices are listed lowest first, and the birefringence is their spread.", "Tensors have x along a and y in the plane of a and b, and a Born tensor is that of the atom at its site's listed position, with a row for each direction of the field. An element's sites are numbered in the structure's order.", "The structure's stability wasn't tested in HSE06.", "The remaining notes are on the crystal's structure and ground state.", "In our tests on oxides, the gap in r²SCAN with a U missed measured ones by 0.5 eV on average, and was about as often too wide as too narrow.", "r²SCAN+U can choose the wrong magnetic order, or give one to a crystal that really has none."], "caution": "Some of these results are doubtful; see the notes after them.", "values": {"electronic_permittivity": 4.42, "refractive_index": 2.1, "principal_refractive_indices": [2.053, 2.125, 2.125], "birefringence": 0.072, "reflectance_below_the_gap": 0.126, "electronic_polarisability_Å3_per_formula_unit": 21.3, "electronic_permittivity_tensor": [[4.52, 0, 0], [0, 4.52, 0], [0, 0, 4.21]], "born_charges_e": [{"site": "Sc1", "mean": 3.98, "tensor": [[4.09, 0.03, 0], [-0.03, 4.09, 0], [0, 0, 3.78]]}, {"site": "Sc2", "mean": 3.86, "tensor": [[4.06, 0.08, 0], [-0.08, 4.06, 0], [0, 0, 3.47]]}, {"site": "V", "mean": 3.57, "tensor": [[3.61, 0.13, 0], [-0.13, 3.61, 0], [0, 0, 3.48]]}, {"site": "O1", "mean": -2.37, "tensor": [[-2.53, 0, 0], [0, -2.21, 0.48], [0, 0.7, -2.37]]}, {"site": "O2", "mean": -2.62, "tensor": [[-2.56, 0.02, 0.68], [0.07, -2.91, -0.53], [0.69, -0.42, -2.39]]}]}, "structure": {"cell": {"a": 5.242, "c": 14.108}, "sites": [["Sc", "4d", "1/3", "2/3", 0.0251], ["Sc", "4d", "1/3", "2/3", 0.3132], ["V", "4c", 0, 0, 0.1484], ["O", "6f", 0.2909, 0, 0.25], ["O", "12g", 0.0343, 0.3567, 0.9158]], "relaxed_in": "r²SCAN+U (U = 1 eV on V)", "starting_structure": "a calculated one from the Alexandria database"}, "ground_state": {"method": "r²SCAN+U", "program": "dft", "energy_above_hull_meV_per_atom": 48, "magnetic_order": "antiferromagnetic"}, "notes_on_the_results": {"notes": ["Where the gap without exact exchange is narrow or closed, as it is here, HSE06's electronic permittivity can be far off."]}, "run_times": {"this_property": ["HSE06 single point (60 atoms, 8 k-points, spin-polarised): 30 min on 16 vCPUs (AMD EPYC).", "HSE06 DFPT permittivity and Born charges with their ground state (60 atoms, 8 k-points, further k-points of its own for the field's response, spin-polarised): 15 min on 32 vCPUs (AMD EPYC).", "Together these used 16 vCPU-hours."]}}